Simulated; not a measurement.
{"formula": "SrGa2(P2O7)2", "space_group": "P-1", "property": "electronic permittivity and Born charges", "method": {"name": "HSE06 perturbation theory, with the ions held, on the structure from r²SCAN", "program": "dft", "known_error": "In our tests of HSE06 on 19 crystals without moments, the electronic permittivity was typically 2% from the measured one, and at worst 35% too low."}, "notes": ["The indices and the reflectance, at normal incidence, hold well below the gap and above the vibrations, and the polarisability is by Clausius and Mossotti's relation. A single permittivity is a mean over directions, and the single index and the reflectance follow from the mean electronic permittivity. The principal indices are listed lowest first, and the birefringence is their spread.", "Tensors have x along a and y in the plane of a and b, and a Born tensor is that of the atom at its site's listed position, with a row for each direction of the field. An element's sites are numbered in the structure's order.", "The structure's stability wasn't tested in HSE06.", "The remaining notes are on the crystal's structure and ground state.", "The gap in r²SCAN is typically 20 to 30% too narrow, by our tests."], "values": {"electronic_permittivity": 2.7, "refractive_index": 1.64, "principal_refractive_indices": [1.632, 1.644, 1.658], "birefringence": 0.026, "reflectance_below_the_gap": 0.059, "electronic_polarisability_Å3_per_formula_unit": 21.5, "electronic_permittivity_tensor": [[2.7, 0.01, -0.01], [0.01, 2.74, 0.03], [-0.01, 0.03, 2.68]], "born_charges_e": [{"site": "Sr", "mean": 2.57, "tensor": [[2.17, -0.02, -0.15], [0.06, 2.96, -0.05], [0.02, -0.03, 2.56]]}, {"site": "Ga1", "mean": 3.69, "tensor": [[3.67, -0.19, 0.24], [0.29, 3.74, -0.04], [-0.46, 0.15, 3.66]]}, {"site": "Ga2", "mean": 3.33, "tensor": [[3.71, 0.26, -0.41], [0.06, 2.96, 0.04], [0.39, 0.25, 3.32]]}, {"site": "P1", "mean": 3.67, "tensor": [[3.66, 0.12, 0.11], [-0.16, 3.9, 0.03], [-0.2, -0.46, 3.45]]}, {"site": "P2", "mean": 3.62, "tensor": [[3.73, -0.03, -0.03], [-0.08, 3.7, 0.35], [0.07, 0.48, 3.41]]}, {"site": "O1", "mean": -1.77, "tensor": [[-1.13, -0.23, 0.07], [-0.25, -2.39, 0.74], [0.16, 0.84, -1.78]]}, {"site": "O2", "mean": -1.76, "tensor": [[-1.82, 0.1, -0.6], [0.14, -1.59, -0.07], [-0.64, -0.02, -1.86]]}, {"site": "O3", "mean": -1.77, "tensor": [[-2.11, -0.65, -0.15], [-0.77, -1.6, -0.12], [-0.19, -0.21, -1.61]]}, {"site": "O4", "mean": -1.74, "tensor": [[-1.29, 0.73, 0.07], [0.81, -2.74, -0.3], [0.15, -0.37, -1.19]]}, {"site": "O5", "mean": -1.65, "tensor": [[-2.33, -0.42, 0.55], [-0.34, -1.16, 0.18], [0.56, 0.24, -1.45]]}, {"site": "O6", "mean": -1.66, "tensor": [[-1.97, 0.45, 0.65], [0.53, -1.37, -0.47], [0.65, -0.37, -1.64]]}, {"site": "O7", "mean": -1.74, "tensor": [[-1.54, -0.11, -0.51], [-0.08, -1.58, -0.31], [-0.53, -0.31, -2.11]]}]}, "structure": {"cell": {"a": 4.741, "b": 7.08, "c": 7.732, "alpha": 90.03, "beta": 87.32, "gamma": 73.15}, "sites": [["Sr", "1a", 0, 0, 0], ["Ga", "1b", 0, 0, 0.5], ["Ga", "1e", 0.5, 0.5, 0], ["P", "2i", 0.0362, 0.3766, 0.2434], ["P", "2i", 0.384, 0.2342, 0.6961], ["O", "2i", 0.0961, 0.1836, 0.3372], ["O", "2i", 0.117, 0.6453, 0.9235], ["O", "2i", 0.1777, 0.103, 0.7008], ["O", "2i", 0.1912, 0.4525, 0.6455], ["O", "2i", 0.317, 0.4319, 0.2072], ["O", "2i", 0.3748, 0.8154, 0.4429], ["O", "2i", 0.4896, 0.2433, 0.8809]], "relaxed_in": "r²SCAN", "starting_structure": "a guess, made by putting other elements into another crystal's structure, and relaxing or resizing it with learned potentials"}, "ground_state": {"method": "r²SCAN", "program": "dft", "energy_above_hull_meV_per_atom": 0, "magnetic_order": "none"}, "run_times": {"this_property": ["HSE06 single point (21 atoms, 12 k-points): 10 s on 16 vCPUs (AMD EPYC).", "HSE06 DFPT permittivity and Born charges with their ground state (21 atoms, 12 k-points, further k-points of its own for the field's response): 1.8 min on 16 vCPUs (Intel Xeon).", "Together these used 31 vCPU-minutes."]}}